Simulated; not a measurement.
{"formula": "K4V2O3(SO4)4", "space_group": "P-1", "property": "elastic stiffness", "method": {"name": "r²SCAN, from the stresses under strains of about 1% with the atoms relaxed, at 0 K", "program": "dft", "known_error": "In our tests of r²SCAN on semiconductors and insulators without moments, the bulk modulus was typically 6% from the measured one (167 crystals), and the shear modulus 4%, mostly too high (57)."}, "notes": ["The constants are the independent ones, in Voigt's notation, with x along a and y in the plane of a and b.", "The first three moduli are a polycrystal's, as Hill's means of Reuss's and Voigt's bounds, and they give the sound speeds and the Debye temperature. The hydrostatic bulk modulus is a single crystal's, in the limit of zero pressure. The minimum conductivity is Cahill's estimate of what vibrations alone would carry in the same solid fully disordered, at high temperature, and isn't the crystal's.", "An elastically stable crystal can still have unstable vibrations.", "The remaining notes are on the crystal's structure and ground state.", "In our tests on thirteen oxides of pentavalent V, the gap in r²SCAN was from 13% narrower than the measured one to 30% wider, and more often wider."], "values": {"bulk_modulus_GPa": 22.7, "shear_modulus_GPa": 10.3, "young_modulus_GPa": 26.7, "poisson_ratio": 0.3, "elastically_stable": true, "elastic_constants_GPa": {"C11": 31.0, "C12": 16.8, "C13": 16.8, "C22": 40.3, "C23": 14.6, "C33": 39.1, "C44": 10.6, "C55": 12.4, "C66": 9.6, "C14": 0.4, "C15": 2.2, "C16": 1.2, "C24": 3.0, "C25": 1.2, "C26": 0.5, "C34": -3.1, "C35": 2.0, "C36": -0.2, "C45": 0.3, "C46": 0.9, "C56": 2.2}, "density_g_per_cm3": 2.6, "hydrostatic_bulk_modulus_GPa": 22.5, "bulk_modulus_bounds_GPa": [22.5, 23.0], "shear_modulus_bounds_GPa": [9.8, 10.7], "universal_anisotropy_index": 0.44, "bulk_over_shear_modulus": 2.22, "young_moduli_along_x_y_z_GPa": [20.4, 29.1, 27.5], "linear_compressibilities_along_x_y_z_per_TPa": [18.9, 12.4, 13.1], "longitudinal_sound_speed_km_per_s": 3.75, "transverse_sound_speed_km_per_s": 1.99, "mean_sound_speed_km_per_s": 2.22, "debye_temperature_K": 267, "minimum_lattice_thermal_conductivity_W_per_m_K": 0.7}, "structure": {"cell": {"a": 7.878, "b": 10.434, "c": 11.912, "alpha": 76.74, "beta": 74.94, "gamma": 71.21}, "sites": [["K", "2i", 0.0602, 0.1652, 0.0486], ["K", "2i", 0.2041, 0.6509, 0.5527], ["K", "2i", 0.2926, 0.4581, 0.1436], ["K", "2i", 0.401, 0.0308, 0.3417], ["V", "2i", 0.1184, 0.2232, 0.6941], ["V", "2i", 0.4573, 0.2831, 0.7969], ["S", "2i", 0.0764, 0.9984, 0.6501], ["S", "2i", 0.1949, 0.5239, 0.8622], ["S", "2i", 0.3003, 0.3168, 0.472], ["S", "2i", 0.4228, 0.8245, 0.0034], ["O", "2i", 0.0137, 0.1476, 0.5939], ["O", "2i", 0.0456, 0.5995, 0.8018], ["O", "2i", 0.0594, 0.7107, 0.2178], ["O", "2i", 0.0758, 0.0548, 0.2855], ["O", "2i", 0.1259, 0.3689, 0.5706], ["O", "2i", 0.1738, 0.022, 0.7374], ["O", "2i", 0.1726, 0.3947, 0.9371], ["O", "2i", 0.2052, 0.9157, 0.566], ["O", "2i", 0.2348, 0.9022, 0.0034], ["O", "2i", 0.233, 0.3233, 0.3678], ["O", "2i", 0.2493, 0.608, 0.9205], ["O", "2i", 0.2977, 0.2204, 0.7598], ["O", "2i", 0.3647, 0.472, 0.7615], ["O", "2i", 0.3772, 0.1744, 0.5259], ["O", "2i", 0.3717, 0.7462, 0.3069], ["O", "2i", 0.4137, 0.4064, 0.4584], ["O", "2i", 0.4382, 0.6824, 0.0782], ["O", "2i", 0.4601, 0.1857, 0.1117], ["O", "2i", 0.494, 0.1214, 0.9197]], "relaxed_in": "r²SCAN", "starting_structure": "a calculated one from the Materials Project"}, "ground_state": {"method": "r²SCAN", "program": "dft", "energy_above_hull_meV_per_atom": 0, "magnetic_order": "none"}, "run_times": {"this_property": ["r²SCAN relaxation in a fixed cell for the elastic constants, 13 runs (58 atoms, 24 k-points): from 41 s (4 steps) to 3.1 min (8 steps) on 16 vCPUs (Intel Xeon), summing to 25 min."]}}